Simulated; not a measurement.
{"title": "On MgF₂(110), Ga(CH₃)₃ hands one CH₃ to one Mg atom, and leaves with one of the surface's halogen atoms", "sort": "barrier of a ligand exchange", "process": "A model of a step in thermal atomic layer etching. Materials and reagents are varied systematically, so this pair needn't be a known or workable etch.", "equation": "F* + Ga(CH₃)₃ → CH₃* + GaF(CH₃)₂", "notation": "A star marks what is bound to the surface. Each gas is the one written molecule, though some would condense or form dimers, as those of Al and Ga do strongly.", "surface": "MgF₂(110). The reacting atom is one of the top Mg atoms, chosen for its low coordination. It starts with 5 F as neighbours, of which no F is terminal. Only paths that hand the ligand to that atom were searched.", "series": [{"series": "On fluorides and fluorinated surfaces, Ga(CH₃)₃ hands one CH₃ to a metal atom, and leaves with one of the surface's halogen atoms", "what_changes": "the surface", "here": "MgF₂(110)"}, {"series": "On the (110) face of a rutile difluoride, Ga(CH₃)₃ hands one CH₃ to a metal atom, and leaves with one of the surface's halogen atoms", "what_changes": "the compound", "here": "MgF₂"}, {"series": "On MgF₂(110), a reagent hands one CH₃ to one Mg atom, and leaves with one of the surface's halogen atoms", "what_changes": "the reagent", "here": "Ga(CH₃)₃"}, {"series": "On MgF₂(110), M(CH₃)₃ hands one CH₃ to one Mg atom, and leaves with one of the surface's halogen atoms", "what_changes": "the central atom M", "here": "Ga"}, {"series": "On MgF₂(110), GaL₃ hands one L to one Mg atom, and leaves with one of the surface's halogen atoms", "what_changes": "the ligand L", "here": "CH₃"}], "method": {"slab": "The slab was cut from the crystal, at r²SCAN+rVV10's lattice, as a stoichiometric and nonpolar one whose ending the learned potential PET-MAD chose. Both its sides were relaxed in r²SCAN+rVV10 before its lowest atoms were held. For this record DFT relaxed all but the 40 held atoms of the slab's 144 (Mg₄₈F₉₆), in a periodic cell of 13.02 by 13.78 Å at 62° (1.58 nm²) that is 25 Å high.", "dft": "Plane-wave PAW DFT in our DFT code, with a cutoff of 570 eV (around which the plane waves fade out), the Γ point alone, Gaussian smearing of 0.02 eV and a dipole correction. Each gas is one molecule in a box, at the same cutoff. Structures were converged on r²SCAN+rVV10's own forces, to 0.03 eV/Å unless a doubt says otherwise, by our optimiser, in which a learned potential only chooses the next point. Each energy is then a single point with a search for lower electronic states, magnetic ones included. The values in HSE06-D3(BJ), rev-vdW-DF2, RPBE and ωB97M-V are such single points on r²SCAN+rVV10's structures, and not those methods' own minima or saddles. RPBE has no dispersion term, so can put a state that dispersion binds, as it does a large adsorbed molecule, far too high. VASP 6.6.1 repeated r²SCAN+rVV10's single points, with its own PAW datasets and a cutoff of 600 eV.", "search": "Paths were searched with the potential PET-MAD (PET-MAD-S 1.6, learned from r²SCAN without spin), with D3(BJ) added. From 48 choices of reacting atoms it relaxed 160 poses with the bonds half made, tried to climb from 32 of them to saddles, and drove the bonds from 20 other starts, and found 20 paths, repeats included. The choices were of these sorts: Ga goes to a bridging F that isn't bonded to that Mg atom; Ga goes to a bridging F of the same Mg atom. 2 of the lowest paths were then tried in DFT. The record gives one that runs downhill from the gas if there is one, and otherwise the lowest, preferring those without side reactions. A lower path, or another reaction altogether, may exist. Any barrier between the gas and the path's start wasn't searched for in DFT. Where a path's products lie above its saddle, it was ranked mostly by their energy in the potential. The potential also searched for deeper bound states, from about 30 starts in which the ligand had already passed. In r²SCAN+rVV10, none had a rise to the products over 0.1 eV above the path's largest.", "warnings": "The optimiser's points go through the program's interface for dynamics, which can warn of a trajectory's energy whenever the search jumps to an unrelated structure. A real change of electronic state at a given structure shows against its single point, and is then listed as a doubt."}, "known_errors": ["This sort missed our check against the temperatures at which chlorosilanes begin to exchange Cl for F on fluoride powders, which tests only an order. Over 14 cases, the path's highest point over the free reagent in r²SCAN+rVV10 put 16 of 22 like pairs (73%) in the measured order, where the mark was 75% and chance gives 50%. No other reagent or sort of surface was tested. Si(CH₃)₄, which doesn't react, lay above SiCl₄ on 5 of the 5 fluorides that have both values, where the mark was 5 of 6. No single step's measured barrier was found.", "A search with twice the effort and another seed led DFT to a highest saddle or a product over 0.1 eV lower in 8 of 28 repeated cases (by up to 1.19 eV), and to another sort of outcome in 3. On bare oxides alone, it found a lower one in 4 of 7. A finer k-mesh changed 14 cases' energies by 0.003 eV on average (0.4% of their mean size), and by at most 0.01.", "Molecules and crystals passed our check of the changes between like cases, against measured or tabulated enthalpies, which include the vibrations that these energies lack. r²SCAN+rVV10's mean errors, with their shares of the enthalpies' mean size, were 0.17 eV (5%) for 19 sublimations of halides, 0.10 eV (9%) for 13 gaseous dimers and adducts, 0.31 eV (33%) for 9 gas reactions that each exchange two to four F for Cl (half of it from InF₃ alone) and 0.33 eV (35%) for 4 reactions that form gaseous acetylacetonates. In the first two groups its values mostly lie above the enthalpies. On r²SCAN+rVV10's structures the four shares were 4, 8, 50 and 52% in HSE06-D3(BJ); 11, 10, 39 and 46% in rev-vdW-DF2; 43, 42, 41 and 53% in RPBE; 4, 5, 35 and 24% in ωB97M-V.", "Energies are electronic ones, extrapolated to no smearing, with no zero-point, thermal or entropy terms and no spin–orbit coupling. They hold for this slab and coverage, and the slab's size wasn't varied for this case."], "doubts": ["Some of these results are doubtful; see the notes after them."], "reacting_bonds": {"site_and_mechanism": "Ga goes to a bridging F that isn't bonded to that Mg atom", "bonds_to_form": ["C146–Mg47", "Ga145–F133"], "bonds_to_break": ["Ga145–C146"]}, "outcome": "No saddle was found. The atoms were dragged into the product's bonding, and fell out of it when they were let go. So as far as it was followed, the step needs only the rise to the products apart. The rest of the way to the gas wasn't calculated.", "values": [{"quantity": "rise with no saddle", "definition": "The energy of the products apart less that of the adsorbed complex. r²SCAN+rVV10 found no saddle on the way. The other methods didn't test for one.", "eV": {"r²SCAN+rVV10": 2.7, "HSE06-D3(BJ)": 2.62, "rev-vdW-DF2": 2.36, "RPBE": 1.45, "ωB97M-V": 2.64, "r²SCAN+rVV10 in VASP": 2.74}, "agreement": "The slab's 4 methods with dispersion span 0.34 eV, or 13% of r²SCAN+rVV10's value."}, {"quantity": "largest rise", "definition": "Each method's own largest rise from one state to a later one, between the reactants and the products, among the states that it calculated. In r²SCAN+rVV10 it's from the adsorbed complex to the products apart.", "eV": {"r²SCAN+rVV10": 2.7, "HSE06-D3(BJ)": 2.62, "rev-vdW-DF2": 2.36, "RPBE": 1.65, "ωB97M-V": 2.64, "r²SCAN+rVV10 in VASP": 2.74}, "agreement": "The slab's 4 methods with dispersion span 0.34 eV, or 13% of r²SCAN+rVV10's value."}, {"quantity": "adsorption energy", "definition": "The energy of the adsorbed complex less that of the reactants apart. It's negative where the gas binds. That state is a chemically bound adduct, with Ga145–F129 formed. Only places near the reacting sites were searched.", "eV": {"r²SCAN+rVV10": -1.05, "HSE06-D3(BJ)": -1.01, "rev-vdW-DF2": -0.76, "RPBE": 0.2, "ωB97M-V": -0.99, "r²SCAN+rVV10 in VASP": -1.06}, "agreement": "The slab's 4 methods with dispersion agree on the sign, and span 0.29 eV, or 28% of r²SCAN+rVV10's value. RPBE, without dispersion, has the opposite sign to r²SCAN+rVV10."}, {"quantity": "reaction energy", "definition": "The energy of the products apart less that of the reactants apart. It's negative where the step releases energy. The surface after was relaxed from this path's end, and may not be in its lowest form.", "eV": {"r²SCAN+rVV10": 1.65, "HSE06-D3(BJ)": 1.61, "rev-vdW-DF2": 1.6, "RPBE": 1.65, "ωB97M-V": 1.65, "r²SCAN+rVV10 in VASP": 1.68}, "agreement": "The slab's 4 methods with dispersion agree on the sign, and span 0.05 eV, or 3% of r²SCAN+rVV10's value. RPBE, without dispersion, has the same sign as r²SCAN+rVV10."}], "notes": ["Once the gas had left, the ligand moved to another atom, from Mg47 to Mg34 and Mg36."], "states": {"about": "All of these are r²SCAN+rVV10's, unless a key names another method. An atom's number is its place in the cell, and a bonded neighbour is any atom within about 1.3 times the sum of the covalent radii, which at a saddle can be a mere contact. Energies count from the surface before the step, with any arriving gas far away. Stiff vibrations are the harmonic ones above 1300 cm⁻¹, of the atoms around the reacting bonds alone. A slab's gap and edges are those of the whole thin slab at its k-points, surface states and underside included, so they aren't the material's own. Where a molecule has no bound empty level, its LUMO is a state of its box. The dipole is the whole cell's, and is positive where its positive end is on top.", "in_order": [{"state": "the surface before the step", "is": "a minimum", "bonded_neighbours_Å": {"Mg47": "F111 1.91, F96 1.96, F128 1.96, F121 1.96, F118 1.96", "F133": "Mg34 1.90, Mg36 1.90"}, "bader_charges_e": {"Mg47": 1.8, "F133": -0.89}, "gap_eV": {"r²SCAN+rVV10": 6.8, "HSE06-D3(BJ)": 8.13}, "band_edges_from_the_vacuum_eV": {"r²SCAN+rVV10": {"highest_filled": -9.2, "lowest_empty": -2.39}, "HSE06-D3(BJ)": {"highest_filled": -10.34, "lowest_empty": -2.21}}, "dipole_e_Å": 0.0}, {"state": "the arriving gas", "is": "a molecule of GaC₃H₉", "lengths_Å": {"Ga145–C146": 1.96}, "stiff_vibrations_per_cm": [1449, 1453, 3021, 3087, 3118], "bonded_neighbours_Å": {"Ga145": "C146 1.96, C154 1.96, C150 1.96", "C146": "H147 1.09, H148 1.09, H149 1.09, Ga145 1.96"}, "bader_charges_e": {"Ga145": 1.31, "C146": -0.41}, "homo_lumo_gap_eV": {"r²SCAN+rVV10": 5.43, "HSE06-D3(BJ)": 6.16}}, {"state": "the adsorbed complex", "is": "a minimum off the path, the lowest that was found with the gas whole, which may lie at another site", "energy_eV": -1.05, "lengths_Å": {"Ga145–C146": 2.01, "Ga145–F129": 2.2, "H149–Mg46": 2.5}, "stiff_vibrations_per_cm": [1475, 1482, 2997, 3074, 3099], "bonded_neighbours_Å": {"Mg46": "F107 1.96, F118 1.97, F128 1.97, F126 1.97, F103 1.97", "F129": "Mg20 1.97, Mg22 1.99, Ga145 2.20", "Ga145": "C154 1.95, C150 1.99, C146 2.01, F129 2.20", "C146": "H148 1.09, H147 1.09, H149 1.10, Ga145 2.01", "H149": "C146 1.10"}, "bader_charges_e": {"Mg46": 1.8, "F129": -0.88, "Ga145": 1.39, "C146": -0.44, "H149": -0.05, "sum over the atoms from the gas": 0.0}, "gap_eV": {"r²SCAN+rVV10": 4.43, "HSE06-D3(BJ)": 5.19}, "dipole_e_Å": 0.1, "other_bonds_since_the_reactants": "F129–Ga145 formed"}, {"state": "the path's start", "is": "a minimum", "energy_eV": -0.94, "lengths_Å": {"C146–Mg47": 2.64, "Ga145–F133": 2.2, "Ga145–C146": 2.01}}, {"state": "the path's end", "is": "no minimum, but the point to which the atoms were dragged", "energy_eV": -0.2, "lengths_Å": {"C146–Mg47": 2.22, "Ga145–F133": 1.98, "Ga145–C146": 2.63}}, {"state": "the surface after the step", "is": "a minimum", "lengths_Å": {"C146–Mg47": 3.83}, "stiff_vibrations_per_cm": [1463, 1464, 2971, 3027, 3039], "bonded_neighbours_Å": {"Mg47": "F111 1.91, F128 1.96, F96 1.96, F118 1.96, F121 1.96", "C146": "H147 1.10, H148 1.10, H149 1.10, Mg34 2.25, Mg36 2.25"}, "bader_charges_e": {"Mg47": 1.8, "C146": -0.71}, "gap_eV": {"r²SCAN+rVV10": 4.05, "HSE06-D3(BJ)": 4.88}, "band_edges_from_the_vacuum_eV": {"r²SCAN+rVV10": {"highest_filled": -6.38, "lowest_empty": -2.34}, "HSE06-D3(BJ)": {"highest_filled": -7.02, "lowest_empty": -2.14}}, "dipole_e_Å": 0.05, "other_bonds_since_the_reactants": "Mg34–C146 and Mg36–C146 formed"}, {"state": "the leaving gas", "is": "a molecule of GaC₂H₆F", "lengths_Å": {"Ga145–F133": 1.77}, "bonded_neighbours_Å": {"F133": "Ga145 1.77", "Ga145": "F133 1.77, C150 1.94, C154 1.94"}, "bader_charges_e": {"F133": -0.76, "Ga145": 1.49}, "homo_lumo_gap_eV": {"r²SCAN+rVV10": 5.88, "HSE06-D3(BJ)": 6.66}}]}, "structures": {"about": "Positions in Å of the reacting groups and the atoms that hold them, with the vacuum along +z. The minima and saddles are r²SCAN+rVV10's. The slab is periodic in its plane, so two bonded atoms may be printed a cell apart.", "the path's start": "Mg34 6.52 1.50 13.89; Mg36 6.52 4.57 13.89; Mg47 3.26 3.04 13.84; F96 2.03 4.58 13.87; F111 3.25 3.04 11.86; F118 4.51 1.49 13.82; F121 4.51 4.58 13.82; F128 2.03 1.49 13.87; F133 6.42 3.04 15.11; Ga145 5.51 3.03 17.11; C146 3.62 3.03 16.46; H147 3.35 3.95 15.91; H148 3.35 2.12 15.91; H149 2.93 3.04 17.31; C150 6.21 1.33 17.80; H151 6.05 1.31 18.88; H152 5.74 0.45 17.36; H153 7.29 1.25 17.63; C154 6.21 4.72 17.82; H155 7.30 4.75 17.75; H156 5.81 5.60 17.32; H157 5.95 4.78 18.88", "the surface after the step": "Mg34 6.51 1.56 13.97; Mg36 6.51 4.52 13.97; Mg47 3.25 3.04 13.71; F96 2.02 4.56 13.90; F111 3.25 3.04 11.80; F118 4.48 1.52 13.91; F121 4.48 4.55 13.91; F128 2.02 1.52 13.90; C146 6.54 3.03 15.66; H147 6.06 3.90 16.14; H148 6.02 2.19 16.14; H149 7.54 3.02 16.12"}, "notes_on_the_results": {"doubts": ["Another proposed path, which might be lower, came to nothing in DFT. The path has a hump, at which no saddle was found.", "The path was followed only to where the leaving halogen is still bonded to the surface, so a saddle may follow, and the rise may be larger."]}, "run_times": ["search for a molecule's low forms with the learned potential OrbMol-v2, 2 runs (10 to 13 atoms): 24 to 27 s each on 8 vCPUs (AMD EPYC).", "search for the step's paths with the learned potential PET-MAD and D3(BJ) (157 atoms): 3,453 s on 16 vCPUs (AMD EPYC).", "r²SCAN+rVV10 relaxation in our DFT code, with the learned potential PET-MAD choosing the steps, 11 runs (144 to 157 atoms): 34 to 372 s each on 16 vCPUs (AMD EPYC, Intel Xeon, Intel Xeon 6975P-C).", "r²SCAN+rVV10 single point in our DFT code, with a search for lower electronic states, 13 runs (144 to 157 atoms): 54 to 170 s each on 16 vCPUs (AMD EPYC, Intel Xeon, Intel Xeon 6975P-C).", "r²SCAN+rVV10 relaxation of a molecule in our DFT code, with the learned potential PET-MAD choosing the steps, 3 runs (10 to 13 atoms): 33 to 91 s each on 8 vCPUs (AMD EPYC, Intel Xeon).", "r²SCAN+rVV10 single point of a molecule in our DFT code, with a search for lower electronic states, 5 runs (10 to 13 atoms): 36 to 49 s each on 8 vCPUs (AMD EPYC).", "r²SCAN+rVV10 search for saddles and their ends in our DFT code, with the learned potential PET-MAD choosing the steps (157 atoms): 3,609 s on 16 vCPUs (Intel Xeon).", "rev-vdW-DF2 single point of a molecule in our DFT code, with a search for lower electronic states, 4 runs (10 to 13 atoms): 22 to 47 s each on 8 vCPUs (AMD EPYC, Intel Xeon).", "RPBE single point of a molecule in our DFT code, with a search for lower electronic states, 4 runs (10 to 13 atoms): 13 to 22 s each on 8 vCPUs (AMD EPYC).", "HSE06-D3(BJ) single point of a molecule in our DFT code, with a search for lower electronic states, 3 runs (10 to 13 atoms): 28 to 42 s each on 8 vCPUs (AMD EPYC, Intel Xeon).", "ωB97M-V single point of a molecule in our DFT code, with a search for lower electronic states, 2 runs (10 to 13 atoms): 68 to 85 s each on 8 vCPUs (AMD EPYC).", "rev-vdW-DF2 single point in our DFT code, with a search for lower electronic states, 3 runs (144 to 147 atoms): 40 to 110 s each on 16 vCPUs (AMD EPYC, Intel Xeon).", "RPBE single point in our DFT code, with a search for lower electronic states, 3 runs (144 to 147 atoms): 31 to 68 s each on 16 vCPUs (AMD EPYC, Intel Xeon).", "HSE06-D3(BJ) single point in our DFT code, with a search for lower electronic states (144 atoms): 401 s on 16 vCPUs (Intel Xeon).", "ωB97M-V single point in our DFT code, with a search for lower electronic states (144 atoms): 1,090 s on 16 vCPUs (Intel Xeon).", "rev-vdW-DF2 single points on 2 structures in our DFT code, with a search for lower electronic states (157 atoms): 145 s on 16 vCPUs (AMD EPYC).", "RPBE single points on 2 structures in our DFT code, with a search for lower electronic states (157 atoms): 122 s on 16 vCPUs (Intel Xeon 6975P-C).", "HSE06-D3(BJ) single points on 2 structures in our DFT code, with a search for lower electronic states (157 atoms): 34 s on one H100.", "ωB97M-V single points on 2 structures in our DFT code, with a search for lower electronic states (157 atoms): 66 s on one H100.", "r²SCAN+rVV10 force constants by finite differences in our DFT code, 3 runs (144 to 157 atoms): 739 to 2,450 s each on 16 vCPUs (Intel Xeon, Intel Xeon 6975P-C).", "r²SCAN+rVV10 force constants by finite differences in our DFT code, 2 runs (10 to 13 atoms): 294 to 341 s each on 8 vCPUs (AMD EPYC, Intel Xeon).", "search for bound states with the learned potential PET-MAD and D3(BJ) (157 atoms): 335 s on 16 vCPUs (Intel Xeon).", "HSE06-D3(BJ) single point in our DFT code, with a search for lower electronic states (144 atoms): 17 s on one H100.", "ωB97M-V single point in our DFT code, with a search for lower electronic states, 2 runs (144 to 147 atoms): 32 to 35 s each on one H200.", "search for low forms with the learned potential PET-MAD and D3(BJ) (147 atoms): 1,009 s on 16 vCPUs (AMD EPYC).", "HSE06-D3(BJ) single point in our DFT code, with a search for lower electronic states (147 atoms): 17 s on one H200.", "r²SCAN+rVV10 relaxation of a molecule in our DFT code, with the learned potential OrbMol-v2 choosing the steps, 2 runs (10 to 13 atoms): 18 to 20 s each on 16 vCPUs (AMD EPYC).", "HSE06-D3(BJ) single point of a molecule in our DFT code, with a search for lower electronic states (13 atoms): 14 s on one H200.", "ωB97M-V single point of a molecule in our DFT code, with a search for lower electronic states, 2 runs (10 to 13 atoms): 19 to 20 s each on one H200.", "a run of our DFT code that needed more memory (10 atoms): 65 s on 8 vCPUs (AMD EPYC)."]}